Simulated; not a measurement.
{"formula": "Sc6PtGa2", "space_group": "Immm", "property": "magnetic ground state among collinear orders", "method": {"name": "r²SCAN", "program": "dft", "known_error": "On metals with no moment on V to Ni or in an f shell in our tests, it told rightly whether a magnet has a net moment or is an antiferromagnet in 4 of 7, gave moments to 7 of 18 that have no magnetic order, and made weak magnets' moments several times too large. Its competing phases and elements may have used any of our builds. Put on one zero, their energies agreed within 0.13 meV per atom in nine of ten, but about one magnetic run in fifty ended in another state."}, "notes": ["The moments are spins alone, and a site's is that within a sphere whose radius is about 0.4 of its atom's shortest bond.", "A label such as Sc1 counts that element's sites, in the structure's order.", "The values with spin–orbit coupling rest on a further run, with no atom moved and the spins started along c. All the others leave it out."], "caution": "Some of these results are doubtful; see the notes after them.", "structure": {"cell": {"a": 8.789, "b": 9.018, "c": 9.381}, "sites": [["Sc", "8l", 0, 0.2882, 0.3279], ["Sc", "8m", 0.1901, 0, 0.2583], ["Sc", "8n", 0.1781, 0.267, 0], ["Pt", "2a", 0, 0, 0], ["Pt", "2c", 0.5, 0.5, 0], ["Ga", "4e", 0.3447, 0, 0], ["Ga", "4j", 0.5, 0, 0.3707]], "relaxed_in": "r²SCAN", "starting_structure": "a calculated one from the Alexandria database"}, "values": {"magnetic_order": "ferromagnetic", "kind_of_order_is_decided_in_this_method": true, "net_moment_μB_per_formula_unit": 0.59, "magnetisation_T": 0.037, "site_moments_μB": {"Sc1": 0.03, "Sc2": 0.08}, "spin_polarisation_at_fermi_level_percent": -9, "with_spin_orbit": {"net_spin_moment_μB_per_formula_unit": 0.51}, "without_it_on_the_same_k_points": {"net_spin_moment_μB_per_formula_unit": 0.57}, "list_of_orders": [{"order": "parallel spins", "energy_meV_per_magnetic_atom": 0}, {"order": "no moments", "energy_meV_per_magnetic_atom": 10.0}]}, "ground_state": {"method": "r²SCAN", "program": "dft", "energy_above_hull_meV_per_atom": 54}, "notes_on_the_results": {"notes": ["By their coarse meshes of k-points, the list's energies can be several meV off.", "The polarisation is averaged over about 0.1 eV, and is negative since it favours the minority spin.", "DFT often gives a metal weak moments that the real one lacks, so this one's may not be real.", "This is the lowest state found from seven collinear starts. The list's distances and energies, per magnetic atom, are from rougher runs with fewer k-points, on the structure relaxed from parallel spins. With the two compared states relaxed and with the full k-points, the best other state lies 8.1 meV per magnetic atom higher. Most of the moment lies outside the spheres of the atoms that count as magnetic, so these energies aren't couplings between those atoms' spins. The atoms that count as magnetic here are 1/3 of the Sc."]}}